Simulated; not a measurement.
{"formula": "Ni2Cu6Au", "space_group": "R-3m", "property": "optical response and colour of a metal", "method": {"name": "r²SCAN", "program": "dft", "known_error": "In our tests on 21 metals, its reflectance near 633 nm missed the measured one by 4 percentage points in the median, but by 19 to 28 in copper, TiN and AuAl₂, and in an earlier test by 38 in VN."}, "notes": ["The spectrum is that of independent particles, without local fields or spin–orbit coupling. The free electrons' damping isn't calculated, but taken as 0.1 eV. The transitions between bands are smeared by 0.1 eV, and their lifetimes, which would smooth peaks and dips, are left out.", "A reflectance is a flat surface's at normal incidence, and the colour is that of its mirror reflection in daylight. They and ε are means over polarisations. The film is free-standing and has that mean ε, and the sunlight is AM1.5G. The sphere is far smaller than the wavelength, and a value for a range is a mean over photon energy.", "r²SCAN puts the filled d bands of Cu too high, so any transitions from them begin too low, in a true metal by some tenths of an eV.", "The lowest plasmon is taken as the first energy at which ε₁ rises through zero with an ε₂ under 2, or under 5 if that zero is sharp."], "structure": {"cell": {"a": 7.105, "c": 7.438}, "sites": [["Ni", "6c", 0, 0, 0.1575], ["Cu", "18f", 0.3298, 0, 0], ["Au", "3b", 0, 0, 0.5]], "relaxed_in": "r²SCAN", "starting_structure": "a calculated one from the Alexandria database"}, "values": {"unscreened_plasma_energy_of_free_electrons_eV": 5.73, "least_unscreened_plasma_energy_over_polarisations_eV": 5.16, "polarisation_of_plasmon_and_onset": "along c", "lowest_plasmon_eV": null, "interband_onset_eV": null, "reflectance_percent": {"450 nm": 63, "550 nm": 67, "633 nm": 66, "650 nm": 66}, "permittivity_at_633_nm": {"ε1": -11, "ε2": 22}, "interband_ε2": {"0.5 eV": 56, "0.75 eV": 45, "1 eV": 33, "1.25 eV": 28, "1.5 eV": 27, "2 eV": 21, "3 eV": 8.6, "5 eV": 5.2}, "plasmonic_quality_−ε1/ε2_at_633_nm": 0.48, "colour_CIELAB": {"L*": 85, "a*": -2, "b*": 3, "C*": 3}, "sunlight_absorbed_by_an_opaque_piece_percent": 31, "daylight_through_a_10_nm_film_percent": 22, "width_of_hyperbolic_range_eV": 0.0, "absorption_of_a_small_sphere_in_water_um2_per_um3": {"400 to 700 nm": 18, "700 to 1350 nm": 4.4}, "mean_interband_ε2_from_800_to_2500_nm": 36}, "ground_state": {"method": "r²SCAN", "program": "dft", "energy_above_hull_meV_per_atom": 120, "magnetic_order": "none"}, "notes_on_the_results": {"notes": ["The free electrons' plasma energy is 5.73 eV (5.2 across c and 6.7 along c). The plasmon is given for light polarised along c, where the crystal conducts best. That polarisation's ε₁ first rises through zero at 7.48 eV, but with an ε₂ of 3.1 that is too damped to count as a plasmon. With such a loss a zero counts only if its width is under a fifth of its energy, and this one's width is 5.01 eV. That polarisation has no plasmon up to 24 eV.", "For light polarised along c, the ε₂ of the transitions between bands is already over 1 at 0.3 eV, the lowest energy that is looked at, so no onset is given.", "At 633 nm, depending on the polarisation, it reflects 67% across c and 63% along c, a contrast of 4 points.", "The absorption of a small sphere of it in water has no strong, clear peak between 0.5 and 5 eV, but rises to 86 μm² per μm³ by 5 eV. The sphere's plasmon needs ε₁ near −3.5 and a small ε₂.", "From 6.48 eV to 7.47 eV, ε₁ is negative for one polarisation and positive for another, and that is the widest of several such stretches. But to count as hyperbolic it has to be larger in size than ε₂ in both, and no such range is 0.05 eV wide. Within that stretch it comes nearest at 6.60 eV, where ε is 0.14 + 4.0i across c and −0.88 + 3.8i along c."]}, "run_times": {"this_property": ["r²SCAN single point with independent-particle optics (9 atoms, 540 k-points, 132 bands, k·p interpolation between the k-points): 3.9 min on 4 vCPUs (Intel Xeon)."]}}